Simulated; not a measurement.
{"step": "Ti(N(CH3)2)* + H* → Ti* + HN(CH3)2*", "face": "C54-TiSi₂(131)", "about": "Part of a network of reactions for the thermal atomic layer deposition of TiSi2 on itself. The slab was cut from the crystal at rev-vdW-DF2's lattice (a = 4.805, b = 8.267, c = 8.541 Å), and is 7.5 Å thick, with its lowest 50% of atoms held and Si and Ti outermost. In rev-vdW-DF2 its surface energy is 10% above that of the lowest face that was tried, (111), at chemical potentials midway between those of the film's equilibria with its two neighbouring solids. In rev-vdW-DF2's tests of this slab with Cl, CO and an adatom, a finer k-mesh than the energies' moved an energy of adsorption by up to 0.01 eV (0.8%), a wider cell (where the site was the same) by 0.008 eV (0.5%), and more held layers by 0.01 eV (0.7%), where the percentages are of those energies' mean size. By rev-vdW-DF2's static energies this ending would take up more Si even at the film's Si-poor limit, so a lone fragment here binds to a face that would probably be partly covered. The film is taken to be this form of the crystal, though it may grow in another, or be amorphous.", "method": "Plane-wave PAW DFT in our DFT code. rev-vdW-DF2 made the structures and vibrations, from starts that learned potentials proposed, and r²SCAN+rVV10, optB88-vdW and RPBE are single points on those structures. optB88-vdW is close kin to rev-vdW-DF2, so their agreement shows little, and RPBE has no dispersion, so it binds large fragments too weakly. A star marks what is adsorbed. Each fragment is alone in its cell on a clean face, where a film that grows is crowded and rough. Energies are electronic, with no zero-point energy unless they say so. The slab is Ti24Si48, with its lowest 36 atoms held, in a cell of 1.11 nm² by 25 Å, with a dipole correction. Its k-mesh is 2×2 shifted for structures and 3×3 shifted for energies, which are extrapolated from a Gaussian smearing of 0.2 eV. Each energy had a search for lower electronic states. rev-vdW-DF2's also tested for a magnet, and the other methods have spin only where it found one. Wavenumbers are with the slab held still, so by the reduced mass the stretch of a bond to one of its atoms is too low, by up to about half where that atom is much the lighter. Reactants and products are each at their lowest found, and apart, from runs that aren't among those timed here. Atoms count as bonded within 1.22 times the sum of their covalent radii plus 0.1 Å, and hollows of different stacking aren't told apart.", "search": "The learned potential PET-MAD began 36 scans and 80 guesses with the bonds half made, and refined the lowest, which it also tried at 24 other places. Another learned potential climbed from 32 copies of the lowest tops. DFT tried 3 of the lowest paths, and a lower one may exist. Moves between sites and conformers are taken to be faster than the step. One calculator jumped between all these structures, which is the likely cause of any warning on its trajectory's energy.", "known_errors": ["Against 15 barriers of small molecules on Ru, Rh, Ir and NiAl, derived from measurements (three are those of functionals that match molecular beams, one of them RPBE), the mean absolute error was 0.41 eV (46% of the mean size) in rev-vdW-DF2, 0.50 (55%) in r²SCAN+rVV10, 0.35 (39%) in optB88-vdW and 0.16 (18%) in RPBE. On average rev-vdW-DF2 put the 7 from the gas 0.56 eV (77%) too low, the 5 splittings on the surface 0.29 eV (31%) too low and the 3 recombinations 0.28 eV (22%) too high. In rev-vdW-DF2, 29 differences between them of over 0.2 eV (0.87 on average) were 58% off, and 86% had the right sign. So rev-vdW-DF2 missed our pass mark (0.2 eV and 25%, with differences under 50% off and 85% right in sign). RPBE met it. Trends between faces are barely tested. No measured case had a halogen, a precursor or a large ligand, or was on Mo or a silicide.", "In all 26 whole reactions that were checked against tabulated enthalpies (of metal halides, carbonyls and RuO₄), all four methods put the way from the gaseous precursor to the film too far uphill, by a mean 1.6 to 1.9 eV a molecule (47% to 57% of the mean size). Their spread doesn't show this error, and how it's shared among the steps is unknown.", "A random 162 steps were searched again on PET-MAD alone, about three times as hard and from another seed. In rev-vdW-DF2 its top was over 0.1 eV lower (about 14% of a typical barrier) in 24, and that much higher in 11. Only 10 of the lower ones were converged saddles that lead to the products, and those were at most 0.5 eV lower.", "As a test of the program alone, VASP made r²SCAN+rVV10 single points on the same structures for 1099 steps of smaller fragments without spin. Its barriers differed from our DFT code's by a mean 0.004 eV (0.6% of their mean size), and by at most 0.03."], "outcome": "The top is a saddle that was converged on DFT's forces, with a negative curvature along its mode. DFT relaxations from its two sides gave the structures before and after it. Those could stop at 0.05 eV/Å, so either may be a shelf and no true minimum.", "top_above_the_reactants_eV": {"rev-vdW-DF2": 1.32, "r²SCAN+rVV10": 1.29, "optB88-vdW": 1.35, "RPBE": 1.28, "range": "0.07 eV, 5% of their mean size (0.06 eV without RPBE)"}, "reaction_energy_eV": {"rev-vdW-DF2": 0.41, "r²SCAN+rVV10": 0.37, "optB88-vdW": 0.41, "RPBE": 0.2, "range": "0.21 eV, 60% of their mean size (0.04 eV without RPBE)", "signs": "agree"}, "rates": {"about": "By transition-state theory, at kT/h over the highest in free energy of the top and the two sides, with no tunnelling, diffusion or count of equivalent paths. Where two fragments meet, a constant is per site, and is to be multiplied by both coverages. The adsorbate's atoms vibrate harmonically on a rigid slab, with imaginary modes and those under 50 cm⁻¹ raised to that, which understates the entropy of what is loosely bound.", "°C": [200, 300, 400], "forward": {"rev-vdW-DF2_zero_point_change_to_the_top_eV": -0.03, "rev-vdW-DF2_prefactor_over_the_top_at_300_°C_per_s": "6.6e+12", "log10_rate_constant_per_s": {"rev-vdW-DF2": [-1.0, 1.5, 3.2], "r²SCAN+rVV10": [-0.6, 1.8, 3.4], "optB88-vdW": [-1.3, 1.2, 2.9], "RPBE": [-0.5, 1.9, 3.5], "range": [0.8, 0.7, 0.6], "range_without_RPBE": [0.7, 0.6, 0.5]}}, "backward": {"rev-vdW-DF2_zero_point_change_to_the_top_eV": -0.24, "rev-vdW-DF2_prefactor_over_the_top_at_300_°C_per_s": "1.7e+12", "log10_rate_constant_per_s": {"rev-vdW-DF2": [5.1, 6.4, 7.3], "r²SCAN+rVV10": [5.0, 6.3, 7.2], "optB88-vdW": [4.7, 6.0, 7.0], "RPBE": [3.3, 4.9, 6.0], "range": [1.8, 1.5, 1.3], "range_without_RPBE": [0.4, 0.4, 0.3]}}}, "in_rev-vdW-DF2": {"apart": {"Ti(N(CH3)2)*": "Ti to 4 Si and 2 Ti; C to 1 Ti; H to 1 Ti; N to 1 Ti", "H*": "H to 2 Ti", "Ti*": "Ti to 4 Si and 1 Ti", "HN(CH3)2*": "N to 1 Ti"}, "along_the_path": {"before": {"eV_against_the_top_on_the_structures_mesh": -0.42, "parting_Ti1–C7_Å": 2.61, "forming_N6–H11_Å": 2.31, "bonded": "Ti to 4 Si and 2 Ti; N to 1 Ti; H to 1 Si and 1 Ti"}, "top": {"eV_against_the_top_on_the_structures_mesh": 0.0, "parting_Ti1–C7_Å": 2.67, "forming_N6–H11_Å": 1.45, "bonded": "Ti to 4 Si and 2 Ti; N to 1 Ti; H to 1 Si and 1 Ti"}, "after": {"eV_against_the_top_on_the_structures_mesh": -0.76, "parting_Ti1–C7_Å": 3.88, "forming_N6–H11_Å": 1.03, "bonded": "Ti to 4 Si and 2 Ti; N to 1 Ti"}}, "at_the_top": {"bonds_to_the_slab_Å": {"Ti1–Si(s)": [2.38, 2.43, 2.48, 3.12], "Ti1–Ti(s)": [2.82, 3.4], "N6–Ti(s)": [2.08], "H11–Si(s)": [1.82], "H11–Ti(s)": [2.0]}, "own_bonds_Å": {"C2–N6": 1.47, "Ti1–C7": 2.67, "N6–C7": 1.44}, "bader_charge_e": 0.47, "bader_charges_e": {"Ti1": 0.98, "C2": 0.32, "N6": -1.04, "C7": 0.28}, "work_function_eV": {"clean": 4.38, "with_it": 3.48}, "d_band_centre_of_the_bonded_atoms_when_clean_eV": 1.16, "largest_move_of_a_slab_atom_Å": 0.39, "wavenumbers_cm-1": "1097i 69 99 114 157 171 199 218 251 267 360 405 488 911 1006 1031 1076 1101 1149 1182 1191 1346 1399 1417 1428 1437 1473 2547 2746 2884 2947 2969 3007", "structure_Å": "Ti1 0.00 0.00 1.10; C2 0.38 -4.40 3.05; H3 0.38 -5.34 2.48; H4 -0.58 -4.32 3.59; H5 1.20 -4.44 3.78; N6 0.58 -3.28 2.13; C7 0.59 -1.99 2.78; H8 -0.43 -1.50 2.71; H9 1.38 -1.32 2.35; H10 0.79 -2.07 3.86; H11 -0.63 -3.13 1.34; Ti(s) 0.35 0.79 -2.19; Ti(s) -2.21 0.02 -0.65; Si(s) 0.28 -1.33 -0.85; Si(s) 2.13 0.71 0.05; Si(s) -1.80 -2.37 0.18; Si(s) -0.86 2.04 0.10; Ti(s) 0.86 -3.57 0.09"}}, "run_times": ["a search for a fragment's poses with the learned potential PET-MAD (82 atoms): 446 s on 16 vCPUs (AMD EPYC).", "a search for a step's saddles with the learned potential PET-MAD (83 atoms): 3,155 s on 16 vCPUs (AMD EPYC).", "rev-vdW-DF2 search for a saddle and its ends in our DFT code, with the learned potential PET-MAD choosing the steps, 2 runs (83 atoms): 582 to 882 s each on 16 vCPUs (AMD EPYC).", "rev-vdW-DF2 relaxation of a slab in our DFT code (72 atoms): 31 s on 16 vCPUs (AMD EPYC).", "rev-vdW-DF2 single point on a slab in our DFT code, with a search for lower electronic states, 3 runs (72 to 83 atoms): 14 to 344 s each on 16 vCPUs (AMD EPYC).", "r²SCAN+rVV10 single point on a slab in our DFT code, with a search for lower electronic states, 2 runs (72 to 83 atoms): 104 to 232 s each on 16 vCPUs (AMD EPYC, Intel Xeon).", "optB88-vdW single point on a slab in our DFT code, with a search for lower electronic states, 2 runs (72 to 83 atoms): 31 to 38 s each on 16 vCPUs (AMD EPYC).", "RPBE single point on a slab in our DFT code, with a search for lower electronic states, 2 runs (72 to 83 atoms): 40 to 132 s each on 16 vCPUs (Intel Xeon).", "searches for saddles and their ends with a learned potential, and not DFT (83 atoms): 36 s on one shared H100.", "rev-vdW-DF2 force constants of an adsorbate by finite differences in our DFT code, 2 runs (83 atoms): 517 to 704 s each on 16 vCPUs (Intel Xeon)."]}